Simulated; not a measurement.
{"subject": "A step of wet etching: the Ge–H bond of Ge(GeH₃)₂F–H, attacked in water by OH⁻, with 3 further water molecules", "context": "The cluster is a free molecule that stands for one site of germanium, with no lattice to hold it. The etchant is met in TMAH, KOH and ammonia baths. Clusters and etchants are crossed systematically, so this needn't be a workable etch, and one step's rate isn't a film's etch rate.", "cluster_smiles": "[F][Ge:1]([GeH3])([GeH3])[H:2]", "etchant_smiles": "[OH-:3]", "numbered_atoms": "1 is the centre, 2 leaves it, and 3 or an atom like it attacks. Protons on N, O, S and halogens are free to move, so the names are of the starting forms.", "total_charge": -1, "method": {"search": "A learned potential (OrbMol-v2), with a correction for the solvent that we fitted to DFT, searched at random for the complexes, intermediates and saddles, with protons passing directly or by way of the other molecules. It kept only paths on which the named etchant breaks the named bond, though a water may bind the centre too, and which leave the cluster's other bonds whole. So an attack by another of the molecules, on another bond or on a capping group may be faster. Most of that search ran on a quicker network that we taught to copy the potential, which then refined the lowest. All structures are closed shells, so no path by way of radicals, or of the solid's own electrons and holes, was searched.", "structures_and_vibrations": "B3LYP-D4 in PySCF, in a C-PCM continuum of water with SMD's radii (but at least 2 Å for metals), then converged the lowest candidates, followed each saddle downhill to both its ends by relaxations in short steps, and gave the vibrations, by differences of its forces. Its basis is def2-SVP on H to F, and def2-TZVP on heavier atoms without the main groups' f functions, with diffuse functions on N, chalcogens and halogens. Every structure, vibration and energy here is from DFT or beyond. ", "energies": "Final energies are single points by PySCF, in the def2-TZVPD basis with density fitting, in SMD's continuum of water at 25 °C, with SMD18's radii for Br and I and at least 2 Å for each metal. Elements past Kr have def2's scalar-relativistic core potentials, and there is no other relativity, no spin–orbit coupling and no counterpoise correction. The second continuum is C-PCM, with 1.2 times the van der Waals radii (1.32 Å for H, and at least 2.4 Å for metals) and no surface tensions. The values in a vacuum are on the same structures. There most ions with two or more negative charges don't bind their last electrons, which only the basis holds in. CCSD(T) is a composite estimate of its basis limit in a vacuum, with ωB97M-V's solvation energy added: Hartree–Fock in quadruple zeta, MP2's correlation extrapolated from triple and quadruple zeta (both by PySCF), and Psi4's DLPNO-CCSD(T) less its local MP2 in triple zeta, with its normal cut-offs, but for a tight one on pairs and looser ones on triples. The bases are jun-cc-pV(n+d)Z for H, B to F and Al to Cl, cc-pwCVnZ for the d block, and aug-cc-pwCVnZ less its highest diffuse shell for the heavier p block, with core potentials from Cu on. The d block's outer cores and the heavier p block's d shells are correlated, and other cores are frozen. On 14 small reactions of ours, the local approximation was 0.014 eV (0.6% of their mean size) from canonical CCSD(T) on average, and at most 0.04 eV (3%), and bound every complex a little too weakly.", "charges_and_bond_orders": "Charges, Wiberg's bond orders (both in intrinsic atomic orbitals) and frontier levels are ωB97M-V's in SMD. Atoms are numbered by their lines in that point's own structure, and angles are in degrees.", "free_energies": "A free energy adds to each method's energy the zero-point and thermal terms of a rigid rotor and harmonic oscillator, with Grimme's free-rotor entropy for soft modes, at 1 mol/L. Each state is the lowest arrangement that was found for it, with no symmetry number or entropy of conformers, so values are for one bond. Changes of conformer and of hydrogen bonds, the moves of protons away from an intermediate's centre or within the reactants' and products' complexes, and a metal's uptake of water are all taken to be fast.", "barriers_and_rates": "The barrier is the largest rise in free energy along the path, from the separate reactants, their complex, or any intermediate that is reached before that rise's top. B3LYP-D4, with estimated thermal terms, judges which minima off the path are so reached. But where such a minimum seemed deep enough to raise the barrier, and its way in lay within about 30 kJ/mol of that top, ωB97M-V at 25 °C settles it for all methods. Every method's barrier is along the path that is lowest by ωB97M-V, which needn't be its own lowest. Rates are Eyring's, with no tunnelling or recrossing. The continuum is that of pure water at 25 °C at every temperature, which is a rough stand-in for a hot or concentrated bath, and its own entropy is counted in the energy. Bringing molecules together costs a gas's entropy here, so a barrier from the separate reactants probably grows too fast with temperature, by roughly 15 kJ/mol in 100 K, and these rates give no reliable activation energy."}, "known_errors": "These calculations missed their check against measurements, in every method. On 31 measured rates of molecules in water, ωB97M-V's barriers are 13 kJ/mol (17%) off on average, which is over a hundredfold in rate. It orders 49 of 53 clearly different pairs of molecules' rates rightly, but its differences are about as far off as the measured ones are large. Against 19 etch rates of Si, Ge and their compounds, each taken as one site's barrier, it's 27 kJ/mol (30%) off, and orders only 16 of 21 clear pairs rightly, so it doesn't predict selectivities. Its 22 activation energies are 30 kJ/mol (51%) too low on average. No molecule tested an oxidation, fluoride's attack on Si, or any bond of Si or Ge but Si–O, and nothing tested HfO₂, ZrO₂, a low-k film or any III–V compound but AlN. For bonds of Ge, ωB97M-V rightly makes SiGe slower than Si in TMAH, but with a barrier 40 kJ/mol (46%) too high. That of Ge in H₂O₂ is 57 (83%) too high, which wrongly makes it slower than Si there, though it really etches far faster. Water's own path also runs in such a bath, so a barrier above water's doesn't mean that this etchant slows the step. In our own tests, three new searches in place of the one, with an earlier and less thorough way of following them up, moved 102 barriers by 4 kJ/mol (6%) on average, 13 of them by over 10, and by at most 26. Converging and vibrating the structures again in a triple-zeta basis on every atom moved 21 smaller cases' barriers by 1.2 kJ/mol (1.4%) on average, and by at most 4. The forces leave out the grid's response. Adding it, on a finer grid, moved 34 structures' free energies by 0.3 kJ/mol on average (0.4% of a typical barrier), and by at most 3.", "separate_reactants": {"about": "The zero of every level is the cluster alone at 1 mol/L, and the etchant together with its waters at 1 mol/L, each in the continuum.", "cluster": {"centre": "Ge2", "centre's_charge": 0.63, "centre's_neighbours": [{"atoms": "Ge2–H5", "group": "H, which leaves", "length_ang": 1.546, "bond_order": 0.94, "charge": -0.09}, {"atoms": "Ge2–F1", "group": "F", "length_ang": 1.829, "bond_order": 0.57, "charge": -0.62, "hydrogen_bonds_accepted": 0, "angle_from_the_leaving_atom": 102}, {"atoms": "Ge2–Ge3", "group": "GeH₃", "length_ang": 2.442, "bond_order": 0.97, "charge": 0.28, "angle_from_the_leaving_atom": 113}, {"atoms": "Ge2–Ge4", "group": "GeH₃", "length_ang": 2.442, "bond_order": 0.97, "charge": 0.28, "angle_from_the_leaving_atom": 113}], "highest_filled_eV": -9.342, "lowest_empty_eV": 1.012}, "etchant_with_its_waters": {"molecules": "OH⁻ + 3 H₂O", "highest_filled_eV": -9.85}}, "mechanism": "associative: the centre takes a new group, and the bond breaks afterwards", "lowest_path_found": [{"point": "the reactants' complex", "molecules": "Ge₃H₇F + OH⁻ + 3 H₂O", "free_energy_at_25_C_kJ_per_mol": {"PBE0-D3(BJ)": 34.0, "r²SCAN-D4": 31.5, "LC-ωPBE-D3(BJ)": 36.3}, "energy_without_thermal_terms_by_ωB97M-V_kJ_per_mol": -28.7, "centre": "Ge2", "centre's_charge": 0.61, "centre's_neighbours": [{"atoms": "Ge2–H5", "group": "H, which leaves", "length_ang": 1.544, "bond_order": 0.94, "charge": -0.07}, {"atoms": "Ge2–F1", "group": "F", "length_ang": 1.848, "bond_order": 0.55, "charge": -0.58, "hydrogen_bonds_accepted": 2, "angle_from_the_leaving_atom": 101}, {"atoms": "Ge2–Ge3", "group": "GeH₃", "length_ang": 2.441, "bond_order": 0.97, "charge": 0.29, "angle_from_the_leaving_atom": 114}, {"atoms": "Ge2–Ge4", "group": "GeH₃", "length_ang": 2.442, "bond_order": 0.97, "charge": 0.28, "angle_from_the_leaving_atom": 114}]}, {"point": "saddle 1", "what": "Between the two ends of its descents, Ge2–O9 forms, H20 moves from O8 to O7 and H22 moves from O9 to O8.", "unstable_mode_per_cm": "815i", "that_mode_mostly_changes": ["O7–H20", "O8–H20"], "free_energy_at_25_C_kJ_per_mol": {"PBE0-D3(BJ)": 38.2, "r²SCAN-D4": 30.9, "LC-ωPBE-D3(BJ)": 39.9}, "energy_without_thermal_terms_by_ωB97M-V_kJ_per_mol": -19.9, "centre": "Ge2", "centre's_charge": 0.61, "centre's_neighbours": [{"atoms": "Ge2–H5", "group": "H, which leaves", "length_ang": 1.541, "bond_order": 0.94, "charge": -0.09}, {"atoms": "Ge2–F1", "group": "F", "length_ang": 1.875, "bond_order": 0.49, "charge": -0.66, "hydrogen_bonds_accepted": 0, "angle_from_the_leaving_atom": 97}, {"atoms": "Ge2–Ge3", "group": "GeH₃", "length_ang": 2.438, "bond_order": 0.97, "charge": 0.27, "angle_from_the_leaving_atom": 116}, {"atoms": "Ge2–Ge4", "group": "GeH₃", "length_ang": 2.437, "bond_order": 0.97, "charge": 0.27, "angle_from_the_leaving_atom": 117}, {"atoms": "Ge2–O9", "group": "OH₂", "length_ang": 2.557, "bond_order": 0.15, "charge": -0.76, "hydrogen_bonds_accepted": 1, "angle_from_the_leaving_atom": 79}], "other_changing_bonds": [{"atoms": "O7–H20", "length_ang": 1.259, "bond_order": 0.4}, {"atoms": "O8–H20", "length_ang": 1.177, "bond_order": 0.47}]}, {"point": "intermediate 1", "what": "an adduct", "molecules": "Ge₃H₈OF⁻ + 3 H₂O", "free_energy_at_25_C_kJ_per_mol": {"PBE0-D3(BJ)": 3.1, "r²SCAN-D4": -3.1, "LC-ωPBE-D3(BJ)": -0.4}, "energy_without_thermal_terms_by_ωB97M-V_kJ_per_mol": -76.4, "centre": "Ge2", "centre's_charge": 0.58, "centre's_neighbours": [{"atoms": "Ge2–H5", "group": "H, which leaves", "length_ang": 1.536, "bond_order": 0.94, "charge": -0.1}, {"atoms": "Ge2–F1", "group": "F", "length_ang": 2.291, "bond_order": 0.2, "charge": -0.72, "hydrogen_bonds_accepted": 1, "angle_from_the_leaving_atom": 82}, {"atoms": "Ge2–Ge3", "group": "GeH₃", "length_ang": 2.433, "bond_order": 0.96, "charge": 0.24, "angle_from_the_leaving_atom": 119}, {"atoms": "Ge2–Ge4", "group": "GeH₃", "length_ang": 2.432, "bond_order": 0.96, "charge": 0.27, "angle_from_the_leaving_atom": 117}, {"atoms": "Ge2–O8", "group": "OH", "length_ang": 1.938, "bond_order": 0.56, "charge": -0.89, "hydrogen_bonds_accepted": 1, "angle_from_the_leaving_atom": 92}]}, {"point": "held point 1", "what": "No lower saddle was found for this part, in which Ge2–H5 breaks. In its place this is the structure relaxed with Ge2–H5 held apart, from which DFT falls to the bonded side when it's let go.", "force_left_on_that_bond_eV_per_ang": 0.09, "free_energy_at_25_C_kJ_per_mol": {"PBE0-D3(BJ)": 93.5, "r²SCAN-D4": 86.2, "LC-ωPBE-D3(BJ)": 103.3}, "energy_without_thermal_terms_by_ωB97M-V_kJ_per_mol": 33.1, "centre": "Ge2", "centre's_charge": 0.97, "centre's_neighbours": [{"atoms": "Ge2–H5", "group": "H, which leaves", "length_ang": 3.107, "bond_order": 0.06, "charge": -0.58}, {"atoms": "Ge2–F1", "group": "F", "length_ang": 1.83, "bond_order": 0.55, "charge": -0.62, "hydrogen_bonds_accepted": 0, "angle_from_the_leaving_atom": 173}, {"atoms": "Ge2–Ge3", "group": "GeH₃", "length_ang": 2.453, "bond_order": 0.92, "charge": 0.26, "angle_from_the_leaving_atom": 74}, {"atoms": "Ge2–Ge4", "group": "GeH₃", "length_ang": 2.454, "bond_order": 0.92, "charge": 0.25, "angle_from_the_leaving_atom": 76}, {"atoms": "Ge2–O7", "group": "OH", "length_ang": 1.805, "bond_order": 0.78, "charge": -0.9, "hydrogen_bonds_accepted": 0, "angle_from_the_leaving_atom": 92}], "other_imaginary_modes_counted_as_real_per_cm": ["41i"]}, {"point": "intermediate 2", "what": "an intermediate with the bond broken and a new group on the centre", "molecules": "Ge₃H₇OF + H⁻ + 3 H₂O", "free_energy_at_25_C_kJ_per_mol": {"PBE0-D3(BJ)": 85.2, "r²SCAN-D4": 77.6, "LC-ωPBE-D3(BJ)": 94.7}, "energy_without_thermal_terms_by_ωB97M-V_kJ_per_mol": 27.0, "centre": "Ge2", "centre's_charge": 0.94, "centre's_neighbours": [{"atoms": "Ge2–H5", "group": "H, which leaves", "length_ang": 3.473, "bond_order": 0, "charge": -0.54}, {"atoms": "Ge2–F1", "group": "F", "length_ang": 1.84, "bond_order": 0.55, "charge": -0.6, "hydrogen_bonds_accepted": 1, "angle_from_the_leaving_atom": 89}, {"atoms": "Ge2–Ge3", "group": "GeH₃", "length_ang": 2.443, "bond_order": 0.94, "charge": 0.29, "angle_from_the_leaving_atom": 148}, {"atoms": "Ge2–Ge4", "group": "GeH₃", "length_ang": 2.451, "bond_order": 0.93, "charge": 0.26, "angle_from_the_leaving_atom": 78}, {"atoms": "Ge2–O6", "group": "OH", "length_ang": 1.8, "bond_order": 0.81, "charge": -0.87, "hydrogen_bonds_accepted": 1, "angle_from_the_leaving_atom": 41}]}, {"point": "saddle 2", "what": "Between the two ends of its descents, H16 moves from O6 to H5.", "unstable_mode_per_cm": "1044i", "that_mode_mostly_changes": ["H5–H16", "O6–H16"], "free_energy_at_25_C_kJ_per_mol": {"PBE0-D3(BJ)": 85.5, "r²SCAN-D4": 73.2, "LC-ωPBE-D3(BJ)": 97.1}, "energy_without_thermal_terms_by_ωB97M-V_kJ_per_mol": 36.7, "centre": "Ge2", "centre's_charge": 0.94, "centre's_neighbours": [{"atoms": "Ge2–H5", "group": "H, which leaves", "length_ang": 3.427, "bond_order": 0, "charge": -0.47}, {"atoms": "Ge2–F1", "group": "F", "length_ang": 1.849, "bond_order": 0.53, "charge": -0.6, "hydrogen_bonds_accepted": 1, "angle_from_the_leaving_atom": 89}, {"atoms": "Ge2–Ge3", "group": "GeH₃", "length_ang": 2.446, "bond_order": 0.94, "charge": 0.28, "angle_from_the_leaving_atom": 146}, {"atoms": "Ge2–Ge4", "group": "GeH₃", "length_ang": 2.45, "bond_order": 0.93, "charge": 0.26, "angle_from_the_leaving_atom": 82}, {"atoms": "Ge2–O6", "group": "OH", "length_ang": 1.78, "bond_order": 0.87, "charge": -0.9, "hydrogen_bonds_accepted": 1, "angle_from_the_leaving_atom": 37}], "other_changing_bonds": [{"atoms": "H5–H16", "length_ang": 1.111, "bond_order": 0.4}, {"atoms": "O6–H16", "length_ang": 1.152, "bond_order": 0.48}]}, {"point": "the products' complex", "molecules": "Ge₃H₈O₂F⁻ + H₂ + 2 H₂O", "free_energy_at_25_C_kJ_per_mol": {"PBE0-D3(BJ)": -11.5, "r²SCAN-D4": -27.9, "LC-ωPBE-D3(BJ)": -19.8}, "energy_without_thermal_terms_by_ωB97M-V_kJ_per_mol": -70.9, "centre": "Ge2", "centre's_charge": 0.96, "centre's_neighbours": [{"atoms": "Ge2–H5", "group": "H₂, which leaves", "length_ang": 4.018, "bond_order": 0, "charge": -0.0}, {"atoms": "Ge2–F1", "group": "F", "length_ang": 2.184, "bond_order": 0.25, "charge": -0.7, "hydrogen_bonds_accepted": 1}, {"atoms": "Ge2–Ge3", "group": "GeH₃", "length_ang": 2.44, "bond_order": 0.93, "charge": 0.24}, {"atoms": "Ge2–Ge4", "group": "GeH₃", "length_ang": 2.439, "bond_order": 0.92, "charge": 0.24}, {"atoms": "Ge2–O6", "group": "OH", "length_ang": 1.839, "bond_order": 0.7, "charge": -0.9, "hydrogen_bonds_accepted": 0}, {"atoms": "Ge2–O7", "group": "OH", "length_ang": 1.914, "bond_order": 0.58, "charge": -0.89, "hydrogen_bonds_accepted": 1}], "imaginary_modes_counted_as_real_per_cm": ["30i"]}], "barrier": {"at_25_C_kJ_per_mol": {"ωB97M-V": 98.2, "PBE0-D3(BJ)": 93.5, "r²SCAN-D4": 89.4, "LC-ωPBE-D3(BJ)": 103.8, "ωB97M-V in C-PCM": 105.3}, "range_over_the_methods_kJ_per_mol": 15.9, "that_range_as_percent_of_ωB97M-V's_barrier": 16, "by_ωB97M-V_it_runs": "from intermediate 1 to held point 1", "its_parts_by_ωB97M-V_kJ_per_mol": {"energy_in_a_vacuum": 110.2, "the_continuum": -0.6, "zero_point_energy": -12.6, "thermal_enthalpy": -2.1, "minus_T_times_entropy": 3.4}, "the_same_rise_by_the_structures'_B3LYP-D4_kJ_per_mol": 106.3}, "rates": [{"celsius": 25, "barrier_by_ωB97M-V_kJ_per_mol": 98.2, "log10_of_the_rate_per_second_with_1_mol_per_L_of_etchant": {"ωB97M-V": -4.4, "PBE0-D3(BJ)": -3.6, "r²SCAN-D4": -2.9, "LC-ωPBE-D3(BJ)": -5.4, "ωB97M-V in C-PCM": -5.6}, "log10_of_the_dilute_rate_constant_from_the_separate_reactants_by_ωB97M-V_L_per_mol_s": -3.6}, {"celsius": 80, "barrier_by_ωB97M-V_kJ_per_mol": 104.2, "log10_of_the_rate_per_second_with_1_mol_per_L_of_etchant": {"ωB97M-V": -2.6, "PBE0-D3(BJ)": -2.6, "r²SCAN-D4": -1.5, "LC-ωPBE-D3(BJ)": -4.0, "ωB97M-V in C-PCM": -2.8}}], "another_path": {"mechanism": "associative: the centre takes a new group, and the bond breaks afterwards", "points": ["the reactants' complex", "saddle 1", "intermediate 1", {"point": "saddle 3", "what": "Between the two ends of its descents, Ge2–H5 breaks, H16 moves from O6 to O7 and H17 moves from O7 to H5.", "unstable_mode_per_cm": "803i", "that_mode_mostly_changes": ["O7–H17", "H5–H17"], "free_energy_at_25_C_kJ_per_mol": {"ωB97M-V": 97.9, "PBE0-D3(BJ)": 90.6, "r²SCAN-D4": 76.2, "LC-ωPBE-D3(BJ)": 103.1}, "energy_without_thermal_terms_by_ωB97M-V_kJ_per_mol": 38.0, "centre": "Ge2", "centre's_charge": 0.89, "centre's_neighbours": [{"atoms": "Ge2–H5", "group": "H₂, which leaves", "length_ang": 2.12, "bond_order": 0.22, "charge": -0.29}, {"atoms": "Ge2–F1", "group": "F", "length_ang": 1.878, "bond_order": 0.48, "charge": -0.66, "hydrogen_bonds_accepted": 0, "angle_from_the_leaving_atom": 178}, {"atoms": "Ge2–Ge3", "group": "GeH₃", "length_ang": 2.443, "bond_order": 0.93, "charge": 0.27, "angle_from_the_leaving_atom": 81}, {"atoms": "Ge2–Ge4", "group": "GeH₃", "length_ang": 2.444, "bond_order": 0.93, "charge": 0.26, "angle_from_the_leaving_atom": 82}, {"atoms": "Ge2–O6", "group": "OH", "length_ang": 1.828, "bond_order": 0.73, "charge": -0.87, "hydrogen_bonds_accepted": 1, "angle_from_the_leaving_atom": 87}], "other_changing_bonds": [{"atoms": "H5–H17", "length_ang": 0.972, "bond_order": 0.51}, {"atoms": "O7–H17", "length_ang": 1.3, "bond_order": 0.36}]}, "the products' complex"], "barrier_at_25_C_kJ_per_mol": {"ωB97M-V": 102.6, "PBE0-D3(BJ)": 90.6, "r²SCAN-D4": 79.4, "LC-ωPBE-D3(BJ)": 103.5, "ωB97M-V in C-PCM": 100.5}}, "net_reaction": {"about": "That bond's reaction with the neutral reagent, between separate molecules in the continuum with no explicit water, each at 1 mol/L but for water, which is pure. Against eight measured equilibria, ωB97M-V's net reactions are 28 kJ/mol (109%) too favourable for the four in which HF replaces a borate's OH, and 6 (47%) off on average for the rest.", "smiles": "O + [F][GeH]([GeH3])[GeH3] >> [H][H] + [OH][Ge]([F])([GeH3])[GeH3]", "free_energy_at_25_C_kJ_per_mol": {"ωB97M-V": -18.4, "PBE0-D3(BJ)": -12.3, "r²SCAN-D4": -24.5, "LC-ωPBE-D3(BJ)": -13.7, "CCSD(T)": -15.3}, "energy_without_thermal_terms_by_ωB97M-V_kJ_per_mol": -7.0}, "starts_in_the_search": 8955, "doubts": ["Some of these results are doubtful; see the notes after them."], "series": ["Ge–H, with F or GeH₃ on the centre, in which what changes is the number of GeH₃ groups on the centre", "MF–H with two M′H₃ groups, in which what changes is the elements M and M′", "Ge(GeH₃)₂F–H with each etchant"], "structures_ang": {"the separate cluster": ["F 1.054 2.004 -0.626", "Ge 0.324 0.703 0.434", "Ge -2.019 0.605 -0.248", "Ge 1.699 -1.270 0.008", "H 0.530 1.302 1.844", "H -2.104 0.180 -1.725", "H -2.745 -0.435 0.626", "H -2.685 1.982 -0.069", "H 3.180 -0.958 0.292", "H 1.537 -1.699 -1.462", "H 1.228 -2.412 0.928"], "the reactants' complex": ["F 1.079 -0.541 -1.674", "Ge 2.045 -0.891 -0.138", "Ge 1.735 -3.291 0.179", "Ge 1.086 0.585 1.556", "H 3.462 -0.487 -0.596", "O -0.044 2.100 -1.992", "O -1.727 -0.947 -0.982", "O -2.299 1.610 -0.724", "O -2.443 2.448 1.735", "H 0.246 -3.574 0.447", "H 2.192 -4.056 -1.077", "H 2.571 -3.741 1.391", "H 1.057 2.038 1.056", "H -0.338 0.114 1.897", "H 1.971 0.486 2.813", "H 0.414 1.244 -1.929", "H -1.980 0.029 -0.885", "H -0.806 -0.920 -1.287", "H -0.925 1.941 -1.522", "H -3.078 1.852 -1.244", "H -2.399 2.122 0.769", "H -1.818 1.880 2.209"], "saddle 1": ["F 1.990 -2.517 -2.493", "Ge 0.808 -1.282 -1.723", "Ge 2.080 0.767 -2.085", "Ge 0.619 -2.238 0.511", "H -0.377 -1.521 -2.678", "O -2.808 -0.416 1.299", "O -1.326 1.058 2.990", "O 0.049 1.811 1.130", "O -0.939 0.314 -0.754", "H 1.173 1.877 -2.650", "H 3.225 0.501 -3.087", "H 2.692 1.256 -0.759", "H -0.740 -2.942 0.688", "H 1.742 -3.277 0.714", "H 0.757 -1.142 1.581", "H -2.284 -0.269 0.486", "H -1.811 1.812 3.356", "H -2.313 0.126 1.979", "H -0.106 2.755 0.981", "H -0.618 1.499 2.047", "H -1.273 0.878 -1.467", "H -0.540 0.950 -0.065"], "intermediate 1": ["F -0.118 1.450 1.744", "Ge -0.446 -0.527 0.633", "Ge 1.909 -0.196 0.116", "Ge -0.992 -1.332 2.862", "H -1.504 0.318 -0.092", "O -0.160 3.091 -0.222", "O -0.116 -1.049 -2.856", "O -0.820 -2.079 -0.464", "O -0.343 1.776 -2.710", "H 2.731 -0.113 1.421", "H 2.159 1.103 -0.677", "H 2.474 -1.372 -0.716", "H 0.208 -1.132 3.813", "H -1.347 -2.838 2.862", "H -2.193 -0.564 3.456", "H -0.156 2.471 0.570", "H 0.829 -1.236 -2.963", "H -0.365 -1.500 -2.003", "H -0.966 3.619 -0.125", "H -0.256 -2.827 -0.216", "H -0.255 0.801 -2.637", "H -0.270 2.134 -1.798"], "held point 1": ["F -1.553 -0.887 3.032", "Ge -0.595 -0.428 1.542", "Ge 1.025 -2.263 1.377", "Ge 0.020 1.906 1.986", "H 1.343 0.314 -0.771", "O -1.706 0.184 -2.221", "O -1.985 -0.601 0.403", "O 0.185 2.203 -1.856", "O 0.616 -1.332 -2.462", "H 2.455 -1.703 1.440", "H 0.799 -3.223 2.565", "H 0.820 -3.035 0.062", "H 1.542 2.080 1.869", "H -0.430 2.259 3.420", "H -0.695 2.838 0.992", "H -1.001 -0.472 -2.433", "H -1.830 -0.274 -0.519", "H 0.955 -0.686 -1.753", "H -0.043 2.824 -1.147", "H 0.694 1.461 -1.383", "H 0.574 -2.185 -2.003", "H -1.189 1.019 -2.140"], "intermediate 2": ["F -2.183 -1.297 0.725", "Ge -1.166 -0.261 -0.405", "Ge -2.764 0.687 -1.992", "Ge 0.680 -1.746 -1.034", "H 1.096 0.253 2.179", "O -0.641 1.061 0.696", "O 3.028 0.818 0.705", "O -0.413 -1.656 2.989", "O 1.318 2.613 -0.652", "H -3.826 1.483 -1.214", "H -3.427 -0.459 -2.776", "H -2.006 1.614 -2.957", "H 0.148 -2.799 -2.023", "H 1.775 -0.905 -1.712", "H 1.243 -2.437 0.218", "H 0.517 2.206 -0.259", "H 2.263 0.560 1.313", "H -1.105 -1.656 2.304", "H 3.138 0.049 0.123", "H 0.196 -0.920 2.698", "H 2.032 2.060 -0.264", "H 0.095 0.732 1.337"], "saddle 2": ["F -1.040 0.581 -1.457", "Ge -0.063 -0.873 -0.864", "Ge -1.669 -2.714 -0.974", "Ge 1.973 -0.756 -2.222", "H 1.721 1.227 1.173", "O 0.240 -0.449 0.838", "O -1.809 0.372 2.354", "O 0.247 2.186 3.137", "O 0.527 2.788 -0.553", "H -2.868 -2.381 -0.067", "H -0.989 -4.006 -0.488", "H -2.146 -2.896 -2.426", "H 1.650 -1.187 -3.665", "H 3.025 -1.710 -1.626", "H 2.513 0.684 -2.219", "H 1.012 0.393 0.991", "H -1.099 0.024 1.744", "H -2.449 0.803 1.768", "H 0.862 1.880 2.426", "H -0.554 1.644 2.971", "H 1.010 2.238 0.112", "H -0.095 2.153 -0.953"], "the products' complex": ["F -2.086 0.455 -0.362", "Ge -0.236 -0.687 -0.575", "Ge -0.165 -0.603 1.862", "Ge -1.653 -2.185 -1.877", "H 1.524 2.626 0.863", "O 0.299 0.828 -1.470", "O 1.482 -1.502 -0.792", "O -1.886 2.708 0.940", "O 3.324 0.027 0.482", "H 0.904 -1.557 2.436", "H 0.160 0.827 2.340", "H -1.535 -1.003 2.449", "H -0.857 -3.372 -2.466", "H -2.781 -2.758 -0.993", "H -2.305 -1.414 -3.045", "H 2.666 -0.533 -0.008", "H -0.462 1.429 -1.487", "H 1.692 -1.639 -1.729", "H 2.149 3.061 0.858", "H -1.158 2.559 1.560", "H -1.968 1.844 0.451", "H 2.890 0.889 0.564"], "saddle 3": ["F 0.753 1.436 -2.531", "Ge 0.326 1.143 -0.726", "Ge 1.186 3.215 0.241", "Ge -2.034 0.554 -0.956", "H -0.100 0.759 1.315", "O 1.475 -0.277 -0.650", "O 0.787 -1.280 1.754", "O -0.723 -3.231 0.792", "O 0.235 -2.533 -1.777", "H 2.335 2.879 1.212", "H 0.051 3.901 1.025", "H 1.708 4.181 -0.844", "H -2.470 0.511 -2.436", "H -2.297 -0.818 -0.308", "H -2.870 1.620 -0.219", "H 1.426 -0.699 0.246", "H 0.254 -0.109 1.572", "H 1.221 -1.239 2.620", "H -1.639 -2.924 0.865", "H -0.177 -2.517 1.238", "H 0.710 -1.718 -1.498", "H -0.158 -2.852 -0.935"]}, "notes_on_the_results": {"doubts": ["The highest point of the climb is held point 1, and no saddle, so the barrier is only a rough one."]}, "run_times": ["search by a learned potential (OrbMol-v2) plus a model of solvation, 4 runs (11 to 22 atoms): 44 to 948 s each on 16 vCPUs (AMD EPYC).", "convergence of saddles, with the descents to their ends, by B3LYP-D4 in C-PCM water, in PySCF, 4 runs (22 atoms): 441 to 773 s each on 8 vCPUs (AMD EPYC, Intel Xeon).", "relaxation of the lowest candidates by B3LYP-D4 in C-PCM water, in PySCF, 4 runs (22 atoms): 254 to 596 s each on 8 vCPUs (AMD EPYC, Intel Xeon).", "vibrations by B3LYP-D4 in C-PCM water, in PySCF, 9 runs (12 to 22 atoms): 124 to 960 s each on 16 vCPUs (AMD EPYC, Intel Xeon).", "def2-TZVPD single points in PySCF, in four functionals in SMD water, and in ωB97M-V also in C-PCM and a vacuum, 13 runs (2 to 22 atoms): 5 to 766 s each on 4 vCPUs (AMD EPYC, Intel Xeon).", "relaxation of the lowest candidates by B3LYP-D4 in C-PCM water, in PySCF, 5 runs (2 to 12 atoms): 12 to 145 s each on 4 vCPUs (AMD EPYC).", "vibrations by B3LYP-D4 in C-PCM water, in PySCF, 4 runs (2 to 11 atoms): 4 to 311 s each on 4 vCPUs (AMD EPYC).", "search by a learned potential (OrbMol-v2) plus a model of solvation, 2 runs (2 to 3 atoms): 10 to 13 s each on 4 vCPUs (AMD EPYC)."]}